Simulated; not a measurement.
{"formula": "CrFe2Co", "space_group": "P4/mmm", "property": "orbital make-up of the electronic states", "method": {"name": "r²SCAN, with Löwdin's projections of the states", "program": "our DFT code", "known_error": "In our tests on 61 crystals, our DFT code and VASP agreed within 0.05 eV on a centre and 1 point on a share nine times in ten, but another choice of orbitals often changes a share by 10 to 60% of itself, and typically moves a centre by 0.1 eV, or by 0.3 for an early metal's d and 0.7 for a metal's p."}, "notes": ["Our DFT code projects the states on free atoms' orbitals, made orthogonal by Löwdin's method, and our own script averages over energy, so counts and shares are approximate.", "A shell's centre is the mean energy of the middle 80% of its filled states, over all its element's atoms, and its marks are the means around their 10% and 90% points. Its count includes its share of the bonds, so a formally empty shell has one too.", "Energies are from the Fermi level, and states are counted down to −12 eV, or −17 for Cr 3d. A shell may have gaps between its marks, so its centre is a mean and needn't be a level. Weight in a distant band can pull a mark far out, and the centre too.", "Densities of states are of both spins, and are converged to about 5%, except beside narrow peaks and in dips. Those at the Fermi level are averaged over about 0.1 eV, so beside a steep edge they take in its tail.", "The rest of the states lies in shells that aren't named, such as most elements' outer s, or in no orbital, as between the atoms. Most metals' empty p shells aren't projected on, so their neighbours' counts and shares take in part of that weight.", "The remaining notes are on the crystal's structure and ground state.", "r²SCAN puts the magnetic metals Cr, Fe and Co too low in energy beside many of their compounds, so one that has been made can seem unstable, most of all where that element is among its competing phases.", "r²SCAN can give a metal moments that are too large, or that the real one lacks, and can choose the wrong order."], "structure": {"cell": {"a": 3.646, "c": 3.525}, "sites": [["Cr", "1a", 0, 0, 0], ["Fe", "2e", 0, 0.5, 0.5], ["Co", "1c", 0.5, 0.5, 0]], "relaxed_in": "r²SCAN", "starting_structure": "a calculated one from the Alexandria database"}, "values": {"filled_shells": {"Cr 3d": {"electrons_per_atom": 5.0, "centre_eV": -2.77, "lower_mark_eV": -4.6, "upper_mark_eV": -0.8}, "Fe 3d": {"electrons_per_atom": 6.7, "centre_eV": -2.9, "lower_mark_eV": -4.7, "upper_mark_eV": -0.9}, "Co 3d": {"electrons_per_atom": 7.9, "centre_eV": -2.27, "lower_mark_eV": -4.2, "upper_mark_eV": -0.8}}, "states_at_the_fermi_level_per_eV_per_atom": 0.63, "mean_states_per_eV_per_atom_in_ranges_from_the_fermi_level": {"−1.5 to 0 eV": 1.15, "−0.3 to 0 eV": 0.82, "0 to 0.3 eV": 0.5, "0 to 1.5 eV": 0.99}, "shares_at_the_fermi_level_percent": {"Fe 3d": 52, "Co 3d": 24, "Cr 3d": 15, "the rest": 9}, "states_at_the_fermi_level_per_eV_per_atom_of_its_element": {"Cr 3d": 0.38, "Fe 3d": 0.66, "Co 3d": 0.6}}, "ground_state": {"method": "r²SCAN", "program": "our DFT code", "energy_above_hull_meV_per_atom": 224, "magnetic_order": "ferrimagnetic"}, "notes_on_the_results": {"notes": ["Within 1.5 eV of the Fermi level the density of states, per eV and atom and averaged over about 0.1 eV, is highest (2.12) at the upper end of that range. Within 1.5 eV of the Fermi level it is lowest (0.44) at +0.30 eV."]}, "run_times": {"this_property": ["Our DFT code, r²SCAN single point with density of states (4 atoms, 10×10×10 k-mesh, 6,156-point k-mesh for the density of states, spin-polarised): 66 s on 4 vCPUs (AMD EPYC)."]}}